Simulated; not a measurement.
{"series": "Core levels of the products of the adsorption of SiBr4 on the close-packed faces of bare metals", "what_changes": "the metal", "about": "These values are gathered from the members' own records, and the series may have further members that aren't given here. A pair of members is compared in the methods that have both. The methods disagree on it if two put it in opposite orders, each by more than any stated margin, and it's otherwise too close to tell if one is within that margin. Signs are counted likewise. A percentage is null where the mean size is within the margin. Agreement between methods doesn't show that they're right.", "quantities": [{"quantity": "Si 2p3/2 binding energy from the Fermi level, in eV", "methods_and_checks": ["Plane-wave PAW DFT in VASP 6.6.1, as the difference of total energies with and without a core hole, corrected on a surface for the hole's periodic images. Each functional takes the same structure, which r²SCAN+rVV10 in our DFT code relaxed, mostly from a learned potential's proposal. Each element's binding energies are tied to one measured line, so the functionals' agreement on their size shows little, and it's their changes between members that test them. The runs have a frozen core, and on our test molecules r²SCAN's 2p shifts of Al, Si, P and S were on average 6 to 7% larger than all-electron PySCF's, by up to 0.6 eV, and some metals' were off by as large a share or more. A small shift whose initial- and final-state parts nearly cancel can be off by a larger one. A member with unlike atoms of an element gives the sort that its note names. Unless the quantity names an element, that atom can be of another element from one member to the next, as the one that binds comes first. Outside metals each face has its own zero, its vacuum level, so a change of binding energy between faces includes that of their potentials, and spectra wouldn't show it as it stands. Members can differ in their site and coverage, and their own records have the known errors."], "members": [{"member": "bare Co(0001)", "note": "2p3/2 of Si in BrSi, bonded to Br, and to 4 Co of the surface; its sort is unchecked against measurements", "r²SCAN": 99.5, "RPBE": 99.61, "PBEsol": 99.76}, {"member": "bare Cu(111)", "note": "2p3/2 of Si in Br3Si, bonded to 3 Br, and to 3 Cu of the surface; its sort is unchecked against measurements", "r²SCAN": 101.34, "RPBE": 101.27, "PBEsol": 101.33}, {"member": "bare Mo(110)", "note": "2p3/2 of Si in BrSi, bonded to Br, and to 4 Mo of the surface; its sort is unchecked against measurements", "r²SCAN": 99.03, "RPBE": 99.1, "PBEsol": 99.25}, {"member": "bare Ru(0001)", "note": "2p3/2 of Si in BrSi, bonded to Br, and to 3 Ru of the surface; its sort is unchecked against measurements", "r²SCAN": 99.25, "RPBE": 99.3, "PBEsol": 99.43}, {"member": "bare Rh(111)", "note": "2p3/2 of Si in BrSi, bonded to Br, and to 3 Rh of the surface; its sort is unchecked against measurements", "r²SCAN": 99.66, "RPBE": 99.7, "PBEsol": 99.82}, {"member": "bare Ir(111)", "note": "2p3/2 of Si in Br2Si, bonded to 2 Br, and to 2 Ir of the surface; its sort is unchecked against measurements", "r²SCAN": 100.25, "RPBE": 100.25, "PBEsol": 100.34}], "agreement": {"margin": 0.1, "all methods": {"on_each_member's_sign": {"agree": 6, "disagree": 0}, "on_each_pair's_order": {"agree": 14, "disagree": 0, "too_close_to_tell": 1}}, "RPBE against r²SCAN": {"on_each_member's_sign": {"agree": 6, "disagree": 0}, "on_each_pair's_order": {"agree": 14, "disagree": 0, "too_close_to_tell": 1}, "mean_difference": 0.0333, "mean_absolute_difference_as_percent_of_the_mean_size": 0.1, "mean_absolute_difference_in_changes_between_members_as_percent_of_their_mean_size": 7.6}, "PBEsol against r²SCAN": {"on_each_member's_sign": {"agree": 6, "disagree": 0}, "on_each_pair's_order": {"agree": 14, "disagree": 0, "too_close_to_tell": 1}, "mean_difference": 0.15, "mean_absolute_difference_as_percent_of_the_mean_size": 0.2, "mean_absolute_difference_in_changes_between_members_as_percent_of_their_mean_size": 12.0}}}, {"quantity": "shift from free SiBr4's Si bonded to 4 Br, in eV", "methods_and_checks": ["Plane-wave PAW DFT in VASP 6.6.1, as the difference of total energies with and without a core hole, corrected on a surface for the hole's periodic images. Each functional takes the same structure, which r²SCAN+rVV10 in our DFT code relaxed, mostly from a learned potential's proposal. Each element's binding energies are tied to one measured line, so the functionals' agreement on their size shows little, and it's their changes between members that test them. The runs have a frozen core, and on our test molecules r²SCAN's 2p shifts of Al, Si, P and S were on average 6 to 7% larger than all-electron PySCF's, by up to 0.6 eV, and some metals' were off by as large a share or more. A small shift whose initial- and final-state parts nearly cancel can be off by a larger one. A member with unlike atoms of an element gives the sort that its note names. Unless the quantity names an element, that atom can be of another element from one member to the next, as the one that binds comes first. Outside metals each face has its own zero, its vacuum level, so a change of binding energy between faces includes that of their potentials, and spectra wouldn't show it as it stands. Members can differ in their site and coverage, and their own records have the known errors."], "members": [{"member": "bare Co(0001)", "note": "2p3/2 of Si in BrSi, bonded to Br, and to 4 Co of the surface; counted from free SiBr4's Si bonded to 4 Br; its sort is unchecked against measurements", "r²SCAN": -5.14, "RPBE": -4.93, "PBEsol": -4.61}, {"member": "bare Cu(111)", "note": "2p3/2 of Si in Br3Si, bonded to 3 Br, and to 3 Cu of the surface; counted from free SiBr4's Si bonded to 4 Br; its sort is unchecked against measurements", "r²SCAN": -3.47, "RPBE": -3.45, "PBEsol": -3.23}, {"member": "bare Mo(110)", "note": "2p3/2 of Si in BrSi, bonded to Br, and to 4 Mo of the surface; counted from free SiBr4's Si bonded to 4 Br; its sort is unchecked against measurements", "r²SCAN": -5.99, "RPBE": -5.78, "PBEsol": -5.49}, {"member": "bare Ru(0001)", "note": "2p3/2 of Si in BrSi, bonded to Br, and to 3 Ru of the surface; counted from free SiBr4's Si bonded to 4 Br; its sort is unchecked against measurements", "r²SCAN": -5.36, "RPBE": -5.16, "PBEsol": -4.87}, {"member": "bare Rh(111)", "note": "2p3/2 of Si in BrSi, bonded to Br, and to 3 Rh of the surface; counted from free SiBr4's Si bonded to 4 Br; its sort is unchecked against measurements", "r²SCAN": -4.85, "RPBE": -4.66, "PBEsol": -4.37}, {"member": "bare Ir(111)", "note": "2p3/2 of Si in Br2Si, bonded to 2 Br, and to 2 Ir of the surface; counted from free SiBr4's Si bonded to 4 Br; its sort is unchecked against measurements", "r²SCAN": -3.84, "RPBE": -3.73, "PBEsol": -3.49}], "agreement": {"margin": 0.1, "all methods": {"on_each_member's_sign": {"agree": 6, "disagree": 0}, "on_each_pair's_order": {"agree": 15, "disagree": 0}}, "RPBE against r²SCAN": {"on_each_member's_sign": {"agree": 6, "disagree": 0}, "on_each_pair's_order": {"agree": 15, "disagree": 0}, "mean_difference": 0.157, "mean_absolute_difference_as_percent_of_the_mean_size": 3.3, "mean_absolute_difference_in_changes_between_members_as_percent_of_their_mean_size": 7.2}, "PBEsol against r²SCAN": {"on_each_member's_sign": {"agree": 6, "disagree": 0}, "on_each_pair's_order": {"agree": 15, "disagree": 0}, "mean_difference": 0.432, "mean_absolute_difference_as_percent_of_the_mean_size": 9.0, "mean_absolute_difference_in_changes_between_members_as_percent_of_their_mean_size": 10.9}}}, {"quantity": "Br 3d5/2 binding energy from the Fermi level, in eV", "methods_and_checks": ["Plane-wave PAW DFT in VASP 6.6.1, as the difference of total energies with and without a core hole, corrected on a surface for the hole's periodic images. Each functional takes the same structure, which r²SCAN+rVV10 in our DFT code relaxed, mostly from a learned potential's proposal. Each element's binding energies are tied to one measured line, so the functionals' agreement on their size shows little, and it's their changes between members that test them. The runs have a frozen core, and on our test molecules r²SCAN's 2p shifts of Al, Si, P and S were on average 6 to 7% larger than all-electron PySCF's, by up to 0.6 eV, and some metals' were off by as large a share or more. A small shift whose initial- and final-state parts nearly cancel can be off by a larger one. A member with unlike atoms of an element gives the sort that its note names. Unless the quantity names an element, that atom can be of another element from one member to the next, as the one that binds comes first. Outside metals each face has its own zero, its vacuum level, so a change of binding energy between faces includes that of their potentials, and spectra wouldn't show it as it stands. Members can differ in their site and coverage, and their own records have the known errors."], "members": [{"member": "bare Co(0001)", "note": "3d5/2 of Br, bonded to 3 Co of the surface; its sort is unchecked against measurements", "r²SCAN": 68.96, "RPBE": 69.01, "PBEsol": 68.99}, {"member": "bare Cu(111)", "note": "3d5/2 of Br, bonded to 3 Cu of the surface; its sort is unchecked against measurements", "r²SCAN": 68.72, "RPBE": 68.82, "PBEsol": 68.8}, {"member": "bare Mo(110)", "note": "3d5/2 of Br, bonded to 3 Mo of the surface; its sort is unchecked against measurements", "r²SCAN": 69.65, "RPBE": 69.72, "PBEsol": 69.71}, {"member": "bare Ru(0001)", "note": "3d5/2 of Br, bonded to 3 Ru of the surface; its sort is unchecked against measurements", "r²SCAN": 69.25, "RPBE": 69.36, "PBEsol": 69.37}, {"member": "bare Rh(111)", "note": "3d5/2 of Br, bonded to 3 Rh of the surface; its sort is unchecked against measurements", "r²SCAN": 69.02, "RPBE": 69.13, "PBEsol": 69.13}, {"member": "bare Ir(111)", "note": "3d5/2 of Br, bonded to 2 Ir of the surface; its sort is unchecked against measurements", "r²SCAN": 68.55, "RPBE": 68.69, "PBEsol": 68.7}], "agreement": {"margin": 0.1, "all methods": {"on_each_member's_sign": {"agree": 6, "disagree": 0}, "on_each_pair's_order": {"agree": 13, "disagree": 0, "too_close_to_tell": 2}}, "RPBE against r²SCAN": {"on_each_member's_sign": {"agree": 6, "disagree": 0}, "on_each_pair's_order": {"agree": 14, "disagree": 0, "too_close_to_tell": 1}, "mean_difference": 0.0967, "mean_absolute_difference_as_percent_of_the_mean_size": 0.1, "mean_absolute_difference_in_changes_between_members_as_percent_of_their_mean_size": 8.1}, "PBEsol against r²SCAN": {"on_each_member's_sign": {"agree": 6, "disagree": 0}, "on_each_pair's_order": {"agree": 13, "disagree": 0, "too_close_to_tell": 2}, "mean_difference": 0.0917, "mean_absolute_difference_as_percent_of_the_mean_size": 0.1, "mean_absolute_difference_in_changes_between_members_as_percent_of_their_mean_size": 11.3}}}, {"quantity": "shift from free SiBr4's Br bonded to Si, in eV", "methods_and_checks": ["Plane-wave PAW DFT in VASP 6.6.1, as the difference of total energies with and without a core hole, corrected on a surface for the hole's periodic images. Each functional takes the same structure, which r²SCAN+rVV10 in our DFT code relaxed, mostly from a learned potential's proposal. Each element's binding energies are tied to one measured line, so the functionals' agreement on their size shows little, and it's their changes between members that test them. The runs have a frozen core, and on our test molecules r²SCAN's 2p shifts of Al, Si, P and S were on average 6 to 7% larger than all-electron PySCF's, by up to 0.6 eV, and some metals' were off by as large a share or more. A small shift whose initial- and final-state parts nearly cancel can be off by a larger one. A member with unlike atoms of an element gives the sort that its note names. Unless the quantity names an element, that atom can be of another element from one member to the next, as the one that binds comes first. Outside metals each face has its own zero, its vacuum level, so a change of binding energy between faces includes that of their potentials, and spectra wouldn't show it as it stands. Members can differ in their site and coverage, and their own records have the known errors."], "members": [{"member": "bare Co(0001)", "note": "3d5/2 of Br, bonded to 3 Co of the surface; counted from free SiBr4's Br bonded to Si; its sort is unchecked against measurements", "r²SCAN": -2.57, "RPBE": -2.65, "PBEsol": -2.43}, {"member": "bare Cu(111)", "note": "3d5/2 of Br, bonded to 3 Cu of the surface; counted from free SiBr4's Br bonded to Si; its sort is unchecked against measurements", "r²SCAN": -2.97, "RPBE": -3.01, "PBEsol": -2.8}, {"member": "bare Mo(110)", "note": "3d5/2 of Br, bonded to 3 Mo of the surface; counted from free SiBr4's Br bonded to Si; its sort is unchecked against measurements", "r²SCAN": -2.26, "RPBE": -2.27, "PBEsol": -2.07}, {"member": "bare Ru(0001)", "note": "3d5/2 of Br, bonded to 3 Ru of the surface; counted from free SiBr4's Br bonded to Si; its sort is unchecked against measurements", "r²SCAN": -2.24, "RPBE": -2.21, "PBEsol": -1.98}, {"member": "bare Rh(111)", "note": "3d5/2 of Br, bonded to 3 Rh of the surface; counted from free SiBr4's Br bonded to Si; its sort is unchecked against measurements", "r²SCAN": -2.39, "RPBE": -2.34, "PBEsol": -2.1}, {"member": "bare Ir(111)", "note": "3d5/2 of Br, bonded to 2 Ir of the surface; counted from free SiBr4's Br bonded to Si; its sort is unchecked against measurements", "r²SCAN": -2.43, "RPBE": -2.4, "PBEsol": -2.18}], "agreement": {"margin": 0.1, "all methods": {"on_each_member's_sign": {"agree": 6, "disagree": 0}, "on_each_pair's_order": {"agree": 12, "disagree": 0, "too_close_to_tell": 3}}, "RPBE against r²SCAN": {"on_each_member's_sign": {"agree": 6, "disagree": 0}, "on_each_pair's_order": {"agree": 12, "disagree": 0, "too_close_to_tell": 3}, "mean_difference": -0.00333, "mean_absolute_difference_as_percent_of_the_mean_size": 1.6, "mean_absolute_difference_in_changes_between_members_as_percent_of_their_mean_size": 19.5}, "PBEsol against r²SCAN": {"on_each_member's_sign": {"agree": 6, "disagree": 0}, "on_each_pair's_order": {"agree": 12, "disagree": 0, "too_close_to_tell": 3}, "mean_difference": 0.217, "mean_absolute_difference_as_percent_of_the_mean_size": 8.7, "mean_absolute_difference_in_changes_between_members_as_percent_of_their_mean_size": 23.4}}}, {"quantity": "shift from the substrate's own line, of a surface atom that the species has changed, in eV", "methods_and_checks": ["Plane-wave PAW DFT in VASP 6.6.1, as the difference of total energies with and without a core hole, corrected on a surface for the hole's periodic images. Each functional takes the same structure, which r²SCAN+rVV10 in our DFT code relaxed, mostly from a learned potential's proposal. Each element's binding energies are tied to one measured line, so the functionals' agreement on their size shows little, and it's their changes between members that test them. The runs have a frozen core, and on our test molecules r²SCAN's 2p shifts of Al, Si, P and S were on average 6 to 7% larger than all-electron PySCF's, by up to 0.6 eV, and some metals' were off by as large a share or more. A small shift whose initial- and final-state parts nearly cancel can be off by a larger one. A member with unlike atoms of an element gives the sort that its note names. Unless the quantity names an element, that atom can be of another element from one member to the next, as the one that binds comes first. Outside metals each face has its own zero, its vacuum level, so a change of binding energy between faces includes that of their potentials, and spectra wouldn't show it as it stands. Members can differ in their site and coverage, and their own records have the known errors."], "members": [{"member": "bare Co(0001)", "note": "2p3/2 of surface Co bonded to 9 Co, and to Si of the species; its own record has a doubt; its sort is unchecked against measurements", "r²SCAN": 0.0, "RPBE": -0.02, "PBEsol": -0.05}, {"member": "bare Cu(111)", "note": "2p3/2 of surface Cu bonded to 9 Cu, and to Si of the species; its sort is unchecked against measurements", "r²SCAN": 0.14, "RPBE": 0.13, "PBEsol": 0.13}, {"member": "bare Mo(110)", "note": "3d5/2 of surface Mo bonded to 10 Mo, and to Si of the species; its sort is unchecked against measurements", "r²SCAN": -0.32, "RPBE": -0.33, "PBEsol": -0.34}, {"member": "bare Ru(0001)", "note": "3d5/2 of surface Ru bonded to 9 Ru, and to Si of the species; its sort is unchecked against measurements", "r²SCAN": -0.38, "RPBE": -0.38, "PBEsol": -0.38}, {"member": "bare Rh(111)", "note": "3d5/2 of surface Rh bonded to 9 Rh, and to Si of the species; its sort is unchecked against measurements", "r²SCAN": -0.25, "RPBE": -0.27, "PBEsol": -0.3}, {"member": "bare Ir(111)", "note": "4f7/2 of surface Ir bonded to 9 Ir, and to Si of the species; its sort is unchecked against measurements", "r²SCAN": -0.4, "RPBE": -0.39, "PBEsol": -0.39}], "agreement": {"margin": 0.1, "all methods": {"on_each_member's_sign": {"agree": 5, "disagree": 0, "too_close_to_tell": 1}, "on_each_pair's_order": {"agree": 9, "disagree": 0, "too_close_to_tell": 6}}, "RPBE against r²SCAN": {"on_each_member's_sign": {"agree": 5, "disagree": 0, "too_close_to_tell": 1}, "on_each_pair's_order": {"agree": 11, "disagree": 0, "too_close_to_tell": 4}, "mean_difference": -0.00833, "mean_absolute_difference_as_percent_of_the_mean_size": 4.7, "mean_absolute_difference_in_changes_between_members_as_percent_of_their_mean_size": 5.4}, "PBEsol against r²SCAN": {"on_each_member's_sign": {"agree": 5, "disagree": 0, "too_close_to_tell": 1}, "on_each_pair's_order": {"agree": 9, "disagree": 0, "too_close_to_tell": 6}, "mean_difference": -0.02, "mean_absolute_difference_as_percent_of_the_mean_size": 9.4, "mean_absolute_difference_in_changes_between_members_as_percent_of_their_mean_size": 11.8}}}]}